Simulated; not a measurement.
{"formula": "Ta5VMo4", "space_group": "P4/mmm", "property": "magnetic ground state among collinear orders", "method": {"name": "r²SCAN", "program": "dft", "known_error": "On metals of V to Ni other than oxides and halides in our tests, it told rightly whether a magnet has a net moment or is an antiferromagnet in 82 of 96, made strong magnets' net moments 14% too large on average, and gave moments to 13 of 22 that have no magnetic order. Its competing phases and elements may have used any of our builds. Put on one zero, their energies agreed within 0.13 meV per atom in nine of ten, but about one magnetic run in fifty ended in another state."}, "notes": ["The moments are spins alone, and a site's is that within a sphere whose radius is about 0.4 of its atom's shortest bond.", "A label such as Mo1 counts that element's sites, in the structure's order.", "The values with spin–orbit coupling rest on a further run, with no atom moved and the spins started along c. All the others leave it out.", "Plain r²SCAN's moments in the antiferromagnetic metals that we tested were about right where the measured ones are large, but 1 to 2 μB too high where those are about 2 μB or less. Plain r²SCAN also gives moments, small or large, to many metals that have no magnetic order."], "caution": "Some of these results are doubtful; see the notes after them.", "values": {"magnetic_order": "antiferromagnetic", "kind_of_order_is_decided_in_this_method": true, "net_moment_μB_per_formula_unit": 0.0, "site_moments_μB": {"V": [1.56, -1.56], "Mo1": [0.04, -0.04]}, "with_spin_orbit": {"sizes_of_spin_moments_μB": {"V": 1.52}}, "without_it_on_the_same_k_points": {"sizes_of_spin_moments_μB": {"V": 1.49}}, "list_of_orders": [{"order": "the ground state's order (spins opposed in all of the V–V pairs at 3.21 Å, none at 4.55 Å and none at 15.96 Å)", "energy_meV_per_magnetic_atom": -60}, {"order": "spins opposed in all of the V–V pairs at 3.21 Å, none at 4.55 Å and half at 15.96 Å", "energy_meV_per_magnetic_atom": -54}, {"order": "spins opposed in all of the V–V pairs at 3.21 Å, none at 4.55 Å and all at 15.96 Å", "energy_meV_per_magnetic_atom": -54}, {"order": "spins opposed in half of the V–V pairs at 3.21 Å, half at 4.55 Å and none at 15.96 Å (1.2 μB on V)", "energy_meV_per_magnetic_atom": -42}, {"order": "parallel spins (0.8 μB on V)", "energy_meV_per_magnetic_atom": 0}]}, "structure": {"cell": {"a": 3.219, "c": 16.007}, "sites": [["Ta", "1a", 0, 0, 0], ["Ta", "2g", 0, 0, 0.2006], ["Ta", "2g", 0, 0, 0.3994], ["V", "1d", 0.5, 0.5, 0.5], ["Mo", "2h", 0.5, 0.5, 0.1004], ["Mo", "2h", 0.5, 0.5, 0.3024]], "relaxed_in": "r²SCAN", "starting_structure": "a calculated one from the Alexandria database"}, "ground_state": {"method": "r²SCAN", "program": "dft", "energy_above_hull_meV_per_atom": 29}, "notes_on_the_results": {"notes": ["By their coarse meshes of k-points, the list's energies can be several meV off.", "Spins are opposed in all of the V–V pairs at 3.22 Å and in none at 4.55 Å. The spins form alternating (110) layers, 2.3 Å apart.", "This is the lowest state found from nine collinear starts. The list's distances and energies, per V, are from rougher runs with fewer k-points, on the structure relaxed from parallel spins. With the two compared states relaxed and with the full k-points, this state lies 64 meV per V below parallel spins. The list leaves out further states, from −25 up."]}}